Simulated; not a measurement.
{"series": "Ru(OH)* → RuO* + H*, on the clean faces of conductors", "what_changes": "the face", "about": "These values are gathered from the members' own records, and the series may have further members that aren't given here. A pair of members is compared in the methods that have both. The methods disagree on it if two put it in opposite orders, each by more than any stated margin, and it's otherwise too close to tell if one is within that margin. Signs are counted likewise. A percentage is null where the mean size is within the margin. Agreement between methods doesn't show that they're right.", "quantities": [{"quantity": "the reaction's energy, in eV", "methods_and_checks": ["Plane-wave PAW DFT. rev-vdW-DF2 made the structures and vibrations, from starts that learned potentials proposed, and r²SCAN+rVV10, optB88-vdW and RPBE are single points on those structures. optB88-vdW is close kin to rev-vdW-DF2, so their agreement shows little, and RPBE has no dispersion, so it binds large fragments too weakly. A star marks what is adsorbed. Each fragment is alone in its cell on a clean face, where a film that grows is crowded and rough. Energies are electronic, with no zero-point energy unless they say so. Against 9 binding energies of H, O and small molecules on Ru, Rh and Ir, derived from measurements, the mean absolute error was 0.33 eV (29% of the mean size) in rev-vdW-DF2, 0.49 (43%) in r²SCAN+rVV10, 0.33 (29%) in optB88-vdW and 0.29 (25%) in RPBE. In rev-vdW-DF2, all of them were too strong. RPBE's error is mostly that of NH₃ and two alkanes, which it binds too weakly or not at all. In rev-vdW-DF2, 7 differences between them of over 0.2 eV (0.61 on average) were 25% off, and 100% had the right sign. So rev-vdW-DF2 missed our pass mark (0.2 eV and 25%, with differences under 50% off and 85% right in sign). Trends between faces are barely tested. No measured case had a halogen, a precursor or a large ligand, or was on Mo or a compound. In all 26 whole reactions that were checked against tabulated enthalpies (of metal halides, carbonyls and RuO₄), all four methods put the way from the gaseous precursor to the film too far uphill, by a mean 1.6 to 1.9 eV a molecule (47% to 57% of the mean size). Their spread doesn't show this error, and how it's shared among the steps is unknown."], "members": [{"member": "CsCl-type RuSi(110)", "rev-vdW-DF2": 0.59, "r²SCAN+rVV10": 0.69, "optB88-vdW": 0.6, "RPBE": 0.59}, {"member": "Ru(0001)", "rev-vdW-DF2": 0.1, "r²SCAN+rVV10": 0.12, "optB88-vdW": 0.14, "RPBE": 0.13}, {"member": "Ru(10-11)", "rev-vdW-DF2": -0.14, "r²SCAN+rVV10": -0.25, "optB88-vdW": -0.07, "RPBE": 0.17}, {"member": "Ru(10-15)", "rev-vdW-DF2": -0.45, "r²SCAN+rVV10": -0.46, "optB88-vdW": -0.43, "RPBE": -0.47}, {"member": "RuAl(100)", "rev-vdW-DF2": 0.04, "r²SCAN+rVV10": 0.07, "optB88-vdW": -0.09, "RPBE": 0.29}, {"member": "RuAl(110)", "rev-vdW-DF2": -0.03, "r²SCAN+rVV10": -0.05, "optB88-vdW": 0.01, "RPBE": -0.01}], "agreement": {"margin": 0.05, "all methods but RPBE": {"on_each_member's_sign": {"agree": 4, "disagree": 1, "too_close_to_tell": 1}, "on_each_pair's_order": {"agree": 12, "disagree": 1, "too_close_to_tell": 2}}, "all methods": {"on_each_member's_sign": {"agree": 3, "disagree": 2, "too_close_to_tell": 1}, "on_each_pair's_order": {"agree": 10, "disagree": 3, "too_close_to_tell": 2}}, "r²SCAN+rVV10 against rev-vdW-DF2": {"on_each_member's_sign": {"agree": 4, "disagree": 0, "too_close_to_tell": 2}, "on_each_pair's_order": {"agree": 14, "disagree": 0, "too_close_to_tell": 1}, "mean_difference": 0.00167, "mean_absolute_difference_as_percent_of_the_mean_size": 21.5, "mean_absolute_difference_in_changes_between_members_as_percent_of_their_mean_size": 20.5}, "optB88-vdW against rev-vdW-DF2": {"on_each_member's_sign": {"agree": 4, "disagree": 0, "too_close_to_tell": 2}, "on_each_pair's_order": {"agree": 13, "disagree": 1, "too_close_to_tell": 1}, "mean_difference": 0.00833, "mean_absolute_difference_as_percent_of_the_mean_size": 23.0, "mean_absolute_difference_in_changes_between_members_as_percent_of_their_mean_size": 18.5}, "RPBE against rev-vdW-DF2": {"on_each_member's_sign": {"agree": 3, "disagree": 1, "too_close_to_tell": 2}, "on_each_pair's_order": {"agree": 12, "disagree": 2, "too_close_to_tell": 1}, "mean_difference": 0.0983, "mean_absolute_difference_as_percent_of_the_mean_size": 46.7, "mean_absolute_difference_in_changes_between_members_as_percent_of_their_mean_size": 40.2}}}, {"quantity": "the barrier, as the rise from the reactants to the highest of them, the top and the products, in eV", "methods_and_checks": ["Plane-wave PAW DFT. rev-vdW-DF2 made the structures and vibrations, from starts that learned potentials proposed, and r²SCAN+rVV10, optB88-vdW and RPBE are single points on those structures. optB88-vdW is close kin to rev-vdW-DF2, so their agreement shows little, and RPBE has no dispersion, so it binds large fragments too weakly. A star marks what is adsorbed. Each fragment is alone in its cell on a clean face, where a film that grows is crowded and rough. Energies are electronic, with no zero-point energy unless they say so. Against 15 barriers of small molecules on Ru, Rh, Ir and NiAl, derived from measurements (three are those of functionals that match molecular beams, one of them RPBE), the mean absolute error was 0.41 eV (46% of the mean size) in rev-vdW-DF2, 0.50 (55%) in r²SCAN+rVV10, 0.35 (39%) in optB88-vdW and 0.16 (18%) in RPBE. On average rev-vdW-DF2 put the 7 from the gas 0.56 eV (77%) too low, the 5 splittings on the surface 0.29 eV (31%) too low and the 3 recombinations 0.28 eV (22%) too high. In rev-vdW-DF2, 29 differences between them of over 0.2 eV (0.87 on average) were 58% off, and 86% had the right sign. So rev-vdW-DF2 missed our pass mark (0.2 eV and 25%, with differences under 50% off and 85% right in sign). RPBE met it. Trends between faces are barely tested. No measured case had a halogen, a precursor or a large ligand, or was on Mo or a silicide. In all 26 whole reactions that were checked against tabulated enthalpies (of metal halides, carbonyls and RuO₄), all four methods put the way from the gaseous precursor to the film too far uphill, by a mean 1.6 to 1.9 eV a molecule (47% to 57% of the mean size). Their spread doesn't show this error, and how it's shared among the steps is unknown."], "members": [{"member": "CsCl-type RuSi(110)", "rev-vdW-DF2": 1.41, "r²SCAN+rVV10": 1.59, "optB88-vdW": 1.45, "RPBE": 1.68}, {"member": "Ru(0001)", "rev-vdW-DF2": 1.27, "r²SCAN+rVV10": 1.3, "optB88-vdW": 1.34, "RPBE": 1.55}, {"member": "Ru(10-11)", "rev-vdW-DF2": 1.28, "r²SCAN+rVV10": 1.31, "optB88-vdW": 1.34, "RPBE": 1.63}, {"member": "Ru(10-15)", "rev-vdW-DF2": 1.02, "r²SCAN+rVV10": 1.16, "optB88-vdW": 1.04, "RPBE": 0.88}, {"member": "RuAl(100)", "rev-vdW-DF2": 1.03, "r²SCAN+rVV10": 0.95, "optB88-vdW": 1.08, "RPBE": 1.34}, {"member": "RuAl(110)", "rev-vdW-DF2": 1.06, "r²SCAN+rVV10": 1.12, "optB88-vdW": 1.09, "RPBE": 1.21}], "agreement": {"margin": 0.05, "all methods but RPBE": {"on_each_member's_sign": {"agree": 6, "disagree": 0}, "on_each_pair's_order": {"agree": 11, "disagree": 0, "too_close_to_tell": 4}}, "all methods": {"on_each_member's_sign": {"agree": 6, "disagree": 0}, "on_each_pair's_order": {"agree": 10, "disagree": 2, "too_close_to_tell": 3}}, "r²SCAN+rVV10 against rev-vdW-DF2": {"on_each_member's_sign": {"agree": 6, "disagree": 0}, "on_each_pair's_order": {"agree": 11, "disagree": 0, "too_close_to_tell": 4}, "mean_difference": 0.06, "mean_absolute_difference_as_percent_of_the_mean_size": 7.4, "mean_absolute_difference_in_changes_between_members_as_percent_of_their_mean_size": 57.0}, "optB88-vdW against rev-vdW-DF2": {"on_each_member's_sign": {"agree": 6, "disagree": 0}, "on_each_pair's_order": {"agree": 11, "disagree": 0, "too_close_to_tell": 4}, "mean_difference": 0.045, "mean_absolute_difference_as_percent_of_the_mean_size": 3.8, "mean_absolute_difference_in_changes_between_members_as_percent_of_their_mean_size": 12.0}, "RPBE against rev-vdW-DF2": {"on_each_member's_sign": {"agree": 6, "disagree": 0}, "on_each_pair's_order": {"agree": 10, "disagree": 0, "too_close_to_tell": 5}, "mean_difference": 0.203, "mean_absolute_difference_as_percent_of_the_mean_size": 21.2, "mean_absolute_difference_in_changes_between_members_as_percent_of_their_mean_size": 101.0}}}]}